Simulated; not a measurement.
{"formula": "BiHfSbO6", "space_group": "P-31c", "property": "band gap under pressure", "method": {"name": "r²SCAN, from cells of slightly less and more volume with the shape and atoms relaxed, at 0 K", "program": "dft", "known_error": "In our tests of r²SCAN on nine mostly stiff crystals without moments, the gap's dE/d ln V was on average 1.0 eV from the measured one and its dE/dP 7 meV per GPa, though a soft crystal's error per GPa can be many times that."}, "notes": ["The slopes leave out spin–orbit coupling, which can change them.", "The remaining notes are on the crystal's structure and ground state.", "With spin–orbit coupling a gap in r²SCAN is usually too narrow, so it needn't be nearer the real one than the gap without."], "values": {"gap_slope_with_pressure_meV_per_GPa": -8.6, "gap_slope_with_log_volume_eV": 1.16, "least_direct_gap_slope_with_log_volume_eV": 1.16, "hydrostatic_bulk_modulus_GPa": 136}, "structure": {"cell": {"a": 5.406, "c": 9.839}, "sites": [["Bi", "2b", 0, 0, 0], ["Hf", "2c", "1/3", "2/3", 0.25], ["Sb", "2d", "2/3", "1/3", 0.25], ["O", "12i", 0.0133, 0.3714, 0.6392]], "relaxed_in": "r²SCAN", "starting_structure": "a calculated one from the Alexandria database"}, "ground_state": {"method": "r²SCAN", "program": "dft", "energy_above_hull_meV_per_atom": 78, "band_gap_eV": 2.72, "band_gap_with_spin_orbit_eV": 2.41, "magnetic_order": "none"}, "notes_on_the_results": {"notes": ["With 2% less and more volume (steps of 0.02 in ln V), and the shape and atoms relaxed, the pressure changes by +2.83 and −2.60 GPa, which is a bulk modulus of 136 GPa. Each 1% of volume changes a by 0.17% and c by 0.65%.", "The r²SCAN gap changes by −26 meV when squeezed and by +20 meV when stretched, so dE/d ln V is 1.16 eV and dE/dP is −8.6 meV per GPa.", "The gap stays direct, so the least direct gap has nearly the same slope.", "The remaining notes are on the crystal's structure and ground state.", "Without spin–orbit coupling, a wide gap in r²SCAN of an oxide of Bi is typically within about 10% of the measured edge of absorption."]}, "run_times": {"this_property": ["r²SCAN relaxation in a fixed cell, 5 runs (18 atoms, 196 k-points): from 9 s (1 step) to 14 s (4 steps) on 16 vCPUs (AMD EPYC), summing to 59 s.", "r²SCAN single point with band energies, 3 runs (18 atoms, 48 k-points, bands at 30 k-points): 12 to 15 s each on 4 vCPUs (AMD EPYC), summing to 42 s.", "Together these used 19 vCPU-minutes."]}}